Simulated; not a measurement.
{"material": "amorphous SiO₂/largely crystalline HfO₂ with an oxide layer of 75% Ba and 25% Lu", "family": "dipole layers between amorphous silica and largely crystalline hafnia", "design": {"dopant": "Ba", "codopant": "Lu", "share": 25}, "added_cations_1e14_per_cm2": {"Ba": 5.44, "Lu": 1.81}, "method": "Learned potentials made this structure. NEP89 quenched the two films, and PET-MAD relaxed them, and then, with every mass set to 25 u, melted the middle of the stack at 5000 K, held it at 3200 K for 4.5 ps, cooled it to 1400 K in 9 ps and then to 100 K, and relaxed it. r²SCAN at 500 eV (PAW, Γ point, dipole correction) then relaxed it for up to 12 steps, towards 0.12 eV/Å. Atoms tagged 0 stayed where the potentials put them, and those tagged 2 moved as one body. The undoped stacks' and crystalline oxides' values were calculated beforehand in the DFT code, with the same PAW files. A threshold shift is the vacuum step of a blank, which is the same stack with a layer of HfO₂, less this stack's.", "check_against_measurements": "This method missed its check: for six elements, differences between mean shifts were 0.32 V off, where 0.25 was allowed and predicting no change gives 0.44. That supports a large change's direction, and not its size. The other quantities are unchecked. No measured shift was compared for Ba. No measured shift was compared for Lu.", "limits": "There is no silicon channel, gate metal or fixed charge, and the layer was put at the interface by hand. The potentials have no explicit long-range electrostatics. PET-MAD's energies favour large dipoles more than r²SCAN's do, so it probably exaggerates differences between layers. The slab's free faces can set its gap. The melt's height is fixed by an assumed volume for each oxide, which the added thickness mostly repeats.", "note": "This is one small glass. Its step scatters from glass to glass by 0.6 to 1.2 V, depending on the layer, so only the mean of many is a prediction. A state's shares are as the DFT code divides it among the atoms, and another division would give other shares.", "zero_of_the_shifts": "The blank only adds HfO₂ to HfO₂, which should shift nothing, yet its vacuum step lies 0.26 ± 0.05 V from that of the stack with no layer, for an unknown cause. So the zero of these shifts is unsure by about that much, and those from the blank were mostly more negative than the measured ones.", "threshold_shift_of_all_cells_V": {"mean": -1.091, "standard_error": 0.083, "cells": 128, "mean_from_the_stack_with_no_layer": -0.827}, "r2SCAN": {"vacuum_step_hafnia_less_silica_eV": -0.63, "slab_gap_eV": 3.772, "highest_filled_state_shares": {"O": 0.8, "Si": 0.0, "Hf": 0.01, "Ba": 0.04, "Lu": 0.14}, "lowest_empty_state_shares": {"O": 0.49, "Si": 0.03, "Hf": 0.04, "Ba": 0.34, "Lu": 0.1}, "threshold_shift_V": -1.065, "largest_force_left_eV_per_angstrom": 0.056, "dopants": {"Ba": {"effective_coordination_number": 5.15, "oxygen_bond_angstrom": 2.645, "share_of_its_oxygens_on_Si": 0.38, "share_of_its_oxygens_on_Hf": 0.58}, "Lu": {"effective_coordination_number": 4.75, "oxygen_bond_angstrom": 2.146, "share_of_its_oxygens_on_Si": 0.1, "share_of_its_oxygens_on_Hf": 0.8}}, "Si_O_Si_bridges": 47, "oxygens_on_one_Si": 3, "O_O_bonds": 0}, "structure_from_the_learned_potentials": {"cell_angstrom": [10.5, 10.5, 30.0], "elements": "O O O O O Si Si O O O O O O O Si O O Si O O O Si Si Si Si O O Si O O O Si O Si O O O O O O O Si O O O Si O Si O O Si Si O O Si O Si O O Si Si O O O Si O Si O O Si O Si O O O O Hf Hf O Hf Hf O O O O O O O O Hf O O Hf Hf O Hf O Hf Hf O O O Hf O Hf Hf O Hf O Hf O O O O Hf O Hf Hf O Hf O Hf O Hf O O O O O O O O O O O O O O O Hf Hf Hf O O Ba Ba Lu O O O O Ba O Ba Ba Ba O O O Lu O", "tags": "00010000110000011110000101110100111110010010011010111110110100111001111021121221221111122221212221111121122211212212122211121112221211222121211211111111111111111", "positions_angstrom": [[8.595, 2.858, 5.453], [7.49, 2.323, 7.764], [4.572, 2.184, 8.048], [4.452, 6.485, 12.475], [8.938, 7.068, 8.705], [7.246, 3.088, 6.354], [4.482, 1.883, 6.459], [7.182, 4.684, 6.637], [7.81, 3.437, 12.042], [4.657, 0.154, 9.78], [0.291, 10.341, 8.118], [3.583, 8.041, 6.001], [9.866, 8.601, 6.412], [5.073, 6.066, 6.566], [10.054, 2.414, 6.056], [10.231, 4.72, 11.862], [2.109, 5.92, 12.201], [4.73, 1.766, 9.606], [3.466, 2.339, 10.45], [5.875, 2.416, 5.775], [7.478, 7.368, 6.603], [3.532, 6.531, 6.605], [8.811, 2.454, 8.686], [4.21, 8.103, 12.404], [6.568, 6.095, 7.14], [8.98, 3.684, 9.679], [2.077, 10.189, 10.482], [2.719, 2.405, 11.873], [2.935, 6.519, 8.126], [3.427, 5.01, 10.183], [10.207, 0.818, 5.718], [3.209, 9.513, 6.589], [3.078, 3.755, 12.631], [9.953, 8.885, 11.927], [0.527, 9.914, 12.651], [2.95, 0.938, 12.716], [8.978, 1.128, 9.61], [2.65, 5.409, 5.792], [6.499, 6.269, 8.761], [6.069, 2.307, 10.353], [4.184, 0.282, 6.214], [2.167, 3.931, 6.333], [0.981, 5.831, 9.808], [8.343, 9.506, 8.23], [10.048, 2.59, 7.666], [7.687, 6.763, 9.76], [5.316, 4.421, 11.776], [9.527, 10.202, 9.128], [8.115, 5.703, 10.863], [0.786, 3.398, 5.629], [3.707, 5.133, 11.794], [1.606, 0.349, 11.877], [9.898, 9.304, 10.39], [3.807, 8.392, 10.818], [0.722, 5.96, 11.407], [2.064, 4.099, 7.967], [3.432, 9.589, 9.776], [3.35, 8.645, 13.637], [1.741, 9.798, 5.994], [8.823, 4.307, 11.141], [8.673, 8.107, 7.436], [3.147, 9.31, 8.191], [10.489, 7.343, 11.984], [7.192, 7.134, 13.764], [7.17, 8.111, 12.474], [3.262, 2.797, 5.928], [2.335, 5.307, 9.038], [7.201, 7.893, 10.829], [5.709, 8.878, 12.606], [6.206, 3.063, 11.81], [8.524, 9.072, 12.672], [0.245, 10.005, 6.528], [3.935, 2.765, 24.48], [4.709, 2.778, 20.73], [4.591, 5.004, 18.499], [1.493, 2.764, 24.541], [8.86, 0.948, 20.3], [2.643, 4.514, 24.115], [9.143, 8.013, 22.526], [1.178, 9.708, 19.234], [0.054, 6.263, 23.016], [9.184, 9.769, 24.476], [5.124, 6.26, 20.801], [2.565, 6.295, 20.659], [7.68, 7.974, 18.463], [2.27, 4.2, 19.281], [1.748, 10.07, 17.206], [9.183, 2.768, 24.479], [6.742, 2.766, 24.533], [2.642, 1.013, 24.114], [6.422, 1.016, 22.715], [7.543, 4.723, 18.724], [7.889, 4.515, 24.107], [3.851, 4.683, 20.425], [1.493, 9.762, 24.539], [0.056, 2.765, 23.01], [9.145, 1.022, 22.523], [0.768, 2.841, 19.044], [3.943, 0.848, 20.447], [5.063, 8.032, 18.838], [1.591, 2.845, 17.098], [7.751, 9.698, 20.445], [2.642, 8.012, 24.116], [6.325, 9.477, 16.536], [1.088, 6.308, 19.209], [5.304, 6.266, 23.006], [6.418, 4.516, 22.716], [7.889, 8.015, 24.108], [7.737, 6.382, 20.539], [3.053, 4.423, 17.108], [3.895, 1.016, 22.529], [5.149, 9.738, 20.847], [6.742, 6.266, 24.532], [3.935, 9.768, 24.486], [8.921, 8.01, 20.367], [3.894, 8.02, 22.529], [3.764, 8.01, 20.414], [7.892, 1.016, 24.106], [1.171, 1.015, 22.725], [0.058, 9.763, 23.009], [10.272, 6.275, 20.87], [8.772, 4.555, 20.353], [2.386, 8.011, 18.889], [5.305, 2.765, 23.007], [4.236, 2.798, 16.495], [10.206, 4.571, 18.901], [2.346, 1.426, 19.328], [1.169, 4.516, 22.729], [1.495, 6.263, 24.547], [3.938, 6.266, 24.483], [10.316, 9.79, 20.862], [6.743, 9.766, 24.534], [3.494, 5.517, 15.552], [2.608, 9.753, 20.661], [9.14, 4.522, 22.524], [3.891, 4.52, 22.526], [9.184, 6.265, 24.488], [7.886, 2.689, 20.387], [1.17, 8.01, 22.727], [6.461, 9.672, 18.716], [5.304, 9.766, 23.01], [6.398, 6.322, 18.832], [4.77, 0.544, 18.562], [6.42, 8.017, 22.717], [5.052, 0.31, 14.286], [6.345, 2.733, 18.139], [3.02, 1.252, 17.327], [1.614, 5.933, 17.289], [5.817, 2.236, 13.116], [10.398, 8.063, 18.937], [6.308, 6.3, 16.741], [3.776, 7.884, 16.661], [10.335, 0.954, 18.814], [5.671, 4.89, 14.509], [0.987, 6.764, 14.814], [9.718, 10.465, 16.436], [9.566, 8.153, 15.719], [10.417, 2.728, 20.876], [7.78, 0.666, 18.402], [7.526, 7.795, 15.948], [1.145, 1.92, 11.604]]}, "structure_after_r2SCAN": {"cell_angstrom": [10.5, 10.5, 30.0], "elements": "O O O O O Si Si O O O O O O O Si O O Si O O O Si Si Si Si O O Si O O O Si O Si O O O O O O O Si O O O Si O Si O O Si Si O O Si O Si O O Si Si O O O Si O Si O O Si O Si O O O O Hf Hf O Hf Hf O O O O O O O O Hf O O Hf Hf O Hf O Hf Hf O O O Hf O Hf Hf O Hf O Hf O O O O Hf O Hf Hf O Hf O Hf O Hf O O O O O O O O O O O O O O O Hf Hf Hf O O Ba Ba Lu O O O O Ba O Ba Ba Ba O O O Lu O", "tags": "00010000110000011110000101110100111110010010011010111110110100111001111021121221221111122221212221111121122211212212122211121112221211222121211211111111111111111", "positions_angstrom": [[8.595, 2.858, 5.453], [7.49, 2.323, 7.764], [4.572, 2.184, 8.048], [4.532, 6.399, 12.358], [8.938, 7.068, 8.705], [7.246, 3.088, 6.354], [4.482, 1.883, 6.459], [7.182, 4.684, 6.637], [7.835, 3.436, 11.985], [4.713, 0.103, 9.756], [0.291, 10.341, 8.118], [3.583, 8.041, 6.001], [9.866, 8.601, 6.412], [5.073, 6.066, 6.566], [10.054, 2.414, 6.056], [10.246, 4.706, 11.806], [2.135, 5.908, 12.152], [4.766, 1.712, 9.578], [3.52, 2.268, 10.443], [5.875, 2.416, 5.775], [7.478, 7.368, 6.603], [3.532, 6.531, 6.605], [8.811, 2.454, 8.686], [4.276, 8.001, 12.274], [6.568, 6.095, 7.14], [8.942, 3.733, 9.619], [2.147, 10.08, 10.508], [2.728, 2.348, 11.837], [2.935, 6.519, 8.126], [3.42, 4.953, 10.159], [10.207, 0.818, 5.718], [3.209, 9.513, 6.589], [3.038, 3.709, 12.58], [9.974, 8.881, 11.916], [0.563, 9.883, 12.663], [2.968, 0.905, 12.707], [8.988, 1.136, 9.611], [2.65, 5.409, 5.792], [6.499, 6.269, 8.761], [6.145, 2.253, 10.236], [4.184, 0.282, 6.214], [2.167, 3.931, 6.333], [0.978, 5.842, 9.78], [8.343, 9.506, 8.23], [10.048, 2.59, 7.666], [7.694, 6.766, 9.735], [5.302, 4.274, 11.708], [9.527, 10.202, 9.128], [8.104, 5.73, 10.868], [0.786, 3.398, 5.629], [3.731, 5.053, 11.771], [1.656, 0.282, 11.864], [9.953, 9.319, 10.38], [3.916, 8.285, 10.689], [0.737, 5.954, 11.381], [2.064, 4.099, 7.967], [3.491, 9.536, 9.755], [3.358, 8.566, 13.449], [1.741, 9.798, 5.994], [8.83, 4.333, 11.095], [8.673, 8.107, 7.436], [3.147, 9.31, 8.191], [10.492, 7.334, 11.936], [7.398, 7.03, 13.522], [7.238, 8.108, 12.352], [3.262, 2.797, 5.928], [2.335, 5.307, 9.038], [7.245, 7.966, 10.713], [5.75, 8.778, 12.551], [6.256, 2.968, 11.7], [8.521, 9.148, 12.583], [0.245, 10.005, 6.528], [4.302, 2.54, 23.916], [5.05, 2.553, 20.154], [4.927, 4.794, 17.954], [1.861, 2.539, 23.977], [9.215, 0.742, 19.752], [3.01, 4.288, 23.551], [9.51, 7.788, 21.962], [1.492, 9.452, 18.644], [0.422, 6.038, 22.452], [9.551, 9.544, 23.913], [5.478, 6.022, 20.25], [2.919, 6.07, 20.114], [8.023, 7.804, 17.982], [2.609, 3.956, 18.744], [2.07, 9.854, 16.63], [9.55, 2.543, 23.915], [7.109, 2.541, 23.97], [3.009, 0.788, 23.55], [6.79, 0.791, 22.152], [7.891, 4.514, 18.185], [8.256, 4.29, 23.544], [4.192, 4.456, 19.871], [1.86, 9.537, 23.976], [0.423, 2.54, 22.447], [9.513, 0.797, 21.959], [1.091, 2.627, 18.48], [4.242, 0.631, 19.907], [5.424, 7.821, 18.348], [1.883, 2.609, 16.534], [8.106, 9.493, 19.963], [3.009, 7.787, 23.553], [6.568, 9.325, 16.109], [1.439, 6.067, 18.678], [5.672, 6.041, 22.442], [6.786, 4.291, 22.153], [8.257, 7.79, 23.545], [8.098, 6.171, 20.02], [3.383, 4.194, 16.567], [4.262, 0.791, 21.965], [5.498, 9.542, 20.28], [7.11, 6.041, 23.968], [4.303, 9.543, 23.922], [9.274, 7.802, 19.82], [4.261, 7.794, 21.966], [4.089, 7.79, 19.864], [8.259, 0.791, 23.542], [1.538, 0.79, 22.161], [0.425, 9.538, 22.446], [10.628, 6.044, 20.318], [9.128, 4.343, 19.807], [2.731, 7.776, 18.32], [5.672, 2.54, 22.444], [4.569, 2.56, 15.996], [10.544, 4.357, 18.338], [2.656, 1.23, 18.81], [1.536, 4.291, 22.165], [1.862, 6.038, 23.983], [4.305, 6.041, 23.919], [10.672, 9.566, 20.282], [7.11, 9.541, 23.97], [3.915, 5.311, 15.087], [2.937, 9.524, 20.076], [9.507, 4.296, 21.96], [4.258, 4.294, 21.963], [9.551, 6.04, 23.924], [8.24, 2.486, 19.87], [1.538, 7.785, 22.164], [6.77, 9.494, 18.297], [5.671, 9.541, 22.447], [6.744, 6.113, 18.356], [5.067, 0.326, 18.035], [6.788, 7.792, 22.154], [5.173, 0.234, 14.194], [6.625, 2.522, 17.718], [3.316, 1.03, 16.832], [1.944, 5.681, 16.768], [5.957, 2.074, 12.972], [10.744, 7.803, 18.377], [6.657, 6.19, 16.3], [4.232, 7.648, 16.149], [10.665, 0.742, 18.231], [6.163, 4.73, 14.282], [1.305, 6.948, 14.599], [10.167, 10.651, 15.729], [9.861, 8.337, 15.228], [10.768, 2.502, 20.315], [8.082, 0.483, 17.924], [7.9, 7.769, 15.653], [1.169, 1.835, 11.54]]}, "run_times": ["melt and quench of 2 cells with the learned potential PET-MAD, 64 runs (161 atoms): 1,954 to 5,116 s each on 4 vCPUs (AMD EPYC, Intel Xeon).", "r²SCAN relaxation, 128 runs (161 atoms): 110 to 1,022 s each on 16 vCPUs (AMD EPYC, Intel Xeon).", "HSE06 single point, 4 runs (161 atoms): 421 to 685 s each on 16 vCPUs (AMD EPYC, Intel Xeon)."]}